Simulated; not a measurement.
{"formula": "C5H12Br3Cu2N", "space_group": "P-1", "property": "band gap", "method": {"name": "HSE06, without phonons or spin–orbit coupling, but for the values that name the coupling", "program": "dft", "known_error": "In our tests on 80 compounds of Cu or Ag, HSE06 missed the measured gap by 0.35 eV on average, and was usually too narrow."}, "notes": ["The remaining notes are on the crystal's structure and ground state.", "r²SCAN binds monovalent Cu in halides too weakly against divalent Cu and the metal, by 0.3 to 0.5 eV for each Cu atom in our tests against measurement. So it makes the real CuCl, CuBr and CuI unstable, and halides with less Cu too stable."], "structure": {"cell": {"a": 6.245, "b": 8.168, "c": 10.488, "alpha": 74.66, "beta": 88.91, "gamma": 84.34}, "sites": [["N", "2i", 0.1877, 0.271, 0.2285], ["H", "2i", 0.0456, 0.1702, 0.5529], ["H", "2i", 0.0556, 0.8654, 0.6682], ["H", "2i", 0.0714, 0.647, 0.6685], ["H", "2i", 0.1035, 0.3075, 0.1405], ["H", "2i", 0.1971, 0.4508, 0.473], ["H", "2i", 0.2627, 0.071, 0.4819], ["H", "2i", 0.2292, 0.5249, 0.2173], ["H", "2i", 0.2762, 0.1575, 0.2279], ["H", "2i", 0.3887, 0.2983, 0.5711], ["H", "2i", 0.4387, 0.4164, 0.1462], ["H", "2i", 0.4353, 0.7541, 0.6307], ["H", "2i", 0.4481, 0.5346, 0.6404], ["Cu", "2i", -0.0287, 0.881, 0.1073], ["Cu", "2i", 0.4479, 0.1277, 0.9002], ["C", "2i", 0.0366, 0.2366, 0.3429], ["C", "2i", 0.1609, 0.1913, 0.472], ["C", "2i", 0.2999, 0.3323, 0.4778], ["C", "2i", 0.3327, 0.4058, 0.231], ["C", "2i", 0.4541, 0.3613, 0.3612], ["Br", "2i", 0.1962, 0.3739, 0.8962], ["Br", "2i", 0.2759, 0.8637, 0.9116], ["Br", "2i", 0.266, 0.8506, 0.2644]], "relaxed_in": "r²SCAN+rVV10", "starting_structure": "a measured one from the Crystallography Open Database"}, "values": {"band_gap_eV": 3.73, "gap_type": "direct", "valence_top_at": "Γ", "conduction_bottom_at": "Γ", "least_direct_gap_eV": 3.73, "band_gap_with_spin_orbit_eV": 3.71}, "ground_state": {"method": "r²SCAN+rVV10", "program": "dft", "energy_above_hull_meV_per_atom": 60, "band_gap_eV": 2.42, "magnetic_order": "none"}, "notes_on_the_results": {"notes": ["The gap with spin–orbit coupling is HSE06's, less the 0.02 eV that the coupling takes from the gap in r²SCAN on this structure."]}, "run_times": {"this_property": ["HSE06 single point with band energies (46 atoms, 24 k-points, bands at 5 k-points): 44 s on 32 vCPUs (AMD EPYC).", "r²SCAN single point, 2 runs (46 atoms): 10 s (24 k-points) and 24 s (72 k-points) on 16 vCPUs (AMD EPYC).", "r²SCAN single point with band energies, 2 runs (46 atoms, 24 k-points): 9 s (bands at 7 k-points) and 28 s (bands at 109 k-points) on 16 vCPUs (AMD EPYC).", "r²SCAN+SOC single point with band energies (46 atoms, 24 k-points, with a search for the band edges over many further k-points): 29 s on 16 vCPUs (AMD EPYC).", "Together these used 50 vCPU-minutes.", "Of these, the runs added for a study of the band edges with spin–orbit coupling (methods run: r²SCAN, r²SCAN+SOC) used 27 vCPU-minutes.", "A calculation may also rest on runs that weren't added for it."]}}